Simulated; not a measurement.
{"material": "TiAl on AlGaAs₂(001)", "family": "semiconductors under one contact", "design": {"semiconductor": "AlGaAs2", "face": "(001)", "contact": "TiAl"}, "name": "TiAl on AlGaAs₂(001)", "semiconductor": "AlGaAs2", "semiconductor_face": "(001)", "contact": "TiAl", "contact_structure": "L1₀", "contact_space_group": "P4/mmm", "spin": "none, so any magnetic order is left out", "terminating_element": null, "segregated_element": null, "method": "Periodic cells of alternating semiconductor and contact, each with two interfaces and its own orientation of the contact, which takes the strain. The learned potential PET-MAD chose each cell's endings and arrangement. Our DFT code then relaxed all but the semiconductor's middle in r²SCAN (PAW, 480 eV). A barrier joins r²SCAN's Fermi level to the bulk's HSE06 band edges through the electrostatic potential in that middle, with spin–orbit coupling in the valence edge. It and the interface energy are means of the cell's two interfaces. The interface energy is against the bulk semiconductor and the strained contact, whose strain energy is the learned potential's, at the chemical potentials given, which are in the middle of any range that is left free, and against the pure element for any added atoms. That with no reservoir has each cell at the potentials that favour it least, of those that the two crystals allow with the difference between the two mixed elements held as given. A relaxation has settled once its forces are under 0.12 eV/Å and the next step promises under 0.03 eV, or once they are under 0.35 eV/Å and two steps have gained under 0.03 eV.", "check_against_measurements": {"summary": "The calculated electron barriers were compared with 84 published values, for cleanly laid metals and a few silicides on 16 semiconductors, and their difference between two semiconductors under one contact was 0.42 eV off (root mean square), or 0.38 eV without two partly finished cases. Diamond, SiC, GaN and ZnO were then set aside, as their barriers had been 0.6 to 1.2 eV off in separate checks of changing the contact, and on the other eleven it was 0.30 eV off, against 0.58 eV for predicting none, with barriers that were 0.16 eV too low on average, and nearly 0.4 eV on ZnS, ZnTe and CdTe. The difference between two contacts on one III–V crystal was worse than predicting none, and so was that between two nitrides or other such compounds on Si or Ge. On Ge, counting a later comparison, six of the seven contacts that were calculated under 0.35 eV measure 0.49 to 0.60. The ordered alloys, InAs, GaSb, AlSb, AlP, BP, BAs, BeTe, CdSe, the polar faces of CdS, compound contacts on any of these but Si and Ge, hole barriers, interface energies and the effect of changing the face are unchecked.", "properties": {"electron barrier": {"bar": "missed, with an error in a change of 0.42 eV, against a bar of 0.40 and 1.50 for predicting no change, once two partly finished cases are counted", "least_change_taken_as_resolved": "0.45 eV"}}, "failed": {"a barrier's change between two contacts on one III–V crystal": "an error in a change of 0.22 eV, against a bar of 0.40 and 0.17 for predicting no change", "a barrier's change between two nitrides or other such compounds on Si or Ge": "an error in a change of 0.36 eV, against a bar of 0.40 and 0.26 for predicting no change"}}, "notes": ["arsenic's chemical potential is against its layers as r²SCAN relaxed them, which lie much further apart than in grey arsenic", "every interface is clean and at 0 K; the search lets the outer 3 to 4 Å of each crystal mix, which for a reactive metal can take up most or all of the contact, as that may be only 11 Å thick", "the search is short and can miss the lowest arrangement, and the barriers have no image lowering or band bending", "the k-mesh is shifted to leave out the zone's centre, so states at a band's very edge aren't sampled; a negative barrier means that the Fermi level lies in the band, and its size is rough", "VASP supplied the band edges' small steps from the k-mesh to the true extrema, and the spin–orbit shift", "the two mixed elements' chemical potentials differ as the energies of formation of AlAs and GaAs do, or as nearly as the contact allows", "AlGaAs₂ is an ordered crystal, which stands for the alloy with equal parts", "a parent compound's calculated gap is 0.2 to 0.4 eV too narrow, so this crystal's is probably narrower than the real alloy's"], "caution": "Some of these results are doubtful; see the notes after them.", "electron_barrier_eV": 0.61, "hole_barrier_eV": 1.13, "hse06_band_gap_eV": 1.74, "interface_energy_J_per_m2": 0.35, "interface_energy_with_no_reservoir_J_per_m2": 0.76, "values_are": "means over the cells", "cells_without_a_result": 0, "barrier_standard_error_eV": 0.09, "barrier_standard_error_is": "from these cells' scatter", "chemical_potentials_against_the_elements_eV": {"Al": -0.63, "Ga": -0.28, "As": -0.62, "Ti": -0.28}, "cells": [{"contact_face": "(001)", "contact_strains_percent": [1.0, 1.0], "area_angstrom2": 64.5, "formula": "Al40As36Ga16Ti33", "electron_barrier_eV": 0.71, "hole_barrier_eV": 1.03, "interface_energy_J_per_m2": 0.2, "k_mesh": [4, 4, 1], "largest_force_eV_per_angstrom": 0.118, "relaxation_settled": true, "thickest_mixed_layer_angstrom": 0.3, "contact_atoms": 57, "contact_atoms_over_3.6_angstrom_from_the_semiconductors": 40, "structure_from_the_learned_potential": {"lattice_angstrom": [[8.029, 0.0, 0.0], [0.0, 8.029, 0.0], [4.015, 3.946, 38.323]], "species": ["Al", "Al", "Al", "Al", "Al", "Al", "Al", "Al", "Ti", "Ti", "Ti", "Ti", "Ti", "Ti", "Ti", "Ti", "As", "As", "As", "As", "Al", "Al", "Al", "Al", "As", "As", "As", "As", "Ga", "Ga", "Ga", "Ga", "As", "As", "As", "As", "Al", "Al", "Al", "Al", "As", "As", "As", "As", "Ga", "Ga", "Ga", "Ga", "As", "As", "As", "As", "Al", "Al", "Al", "Al", "As", "As", "As", "As", "Ga", "Ga", "Ga", "Ga", "As", "As", "As", "As", "Al", "Al", "Al", "Al", "As", "As", "As", "As", "Ga", "Ga", "Ga", "Ti", "Ga", "As", "As", "As", "As", "Ti", "Ti", "Ti", "Ti", "Ti", "Ti", "Ti", "Ti", "Al", "Al", "Al", "Al", "Al", "Al", "Al", "Al", "Ti", "Ti", "Ti", "Ti", "Ti", "Ti", "Ti", "Ti", "Al", "Al", "Al", "Al", "Al", "Al", "Al", "Al", "Ti", "Ti", "Ti", "Ti", "Ti", "Ti", "Ti", "Ti"], "cartesian_positions_angstrom": [[6.023, 8.036, -15.121], [2.007, 4.021, -15.121], [2.008, 8.036, -15.121], [6.023, 4.021, -15.121], [4.016, 2.014, -15.093], [0.001, 2.014, -15.093], [4.016, 6.028, -15.093], [0.001, 6.028, -15.093], [4.015, 8.035, -13.144], [0.001, 8.035, -13.144], [4.015, 4.02, -13.144], [8.03, 4.02, -13.144], [2.009, 2.013, -13.111], [6.023, 2.013, -13.111], [2.009, 6.028, -13.11], [6.023, 6.028, -13.11], [2.009, 4.021, -11.385], [6.024, 8.036, -11.385], [2.009, 8.036, -11.385], [6.024, 4.021, -11.385], [2.01, 2.013, -9.907], [6.025, 2.013, -9.907], [2.01, 6.028, -9.907], [6.025, 6.028, -9.907], [4.017, 2.011, -8.527], [4.017, 6.026, -8.527], [0.003, 2.011, -8.527], [0.003, 6.026, -8.527], [4.017, 8.033, -7.095], [0.002, 8.033, -7.095], [4.017, 4.018, -7.095], [8.031, 4.018, -7.095], [6.024, 0.0, -5.676], [6.024, 4.015, -5.676], [2.01, 0.0, -5.677], [2.01, 4.015, -5.677], [6.022, 6.022, -4.256], [6.022, 2.007, -4.256], [2.007, 6.022, -4.256], [2.007, 2.007, -4.256], [0.0, 6.022, -2.844], [0.0, 2.007, -2.844], [4.015, 6.022, -2.844], [4.015, 2.007, -2.844], [0.0, 0.0, -1.422], [0.0, 4.015, -1.422], [4.015, 0.0, -1.422], [4.015, 4.015, -1.422], [6.022, 0.0, 0.0], [6.022, 4.015, 0.0], [2.007, 0.0, 0.0], [2.007, 4.015, 0.0], [6.022, 6.022, 1.411], [6.022, 2.007, 1.411], [2.007, 6.022, 1.411], [2.007, 2.007, 1.411], [0.0, 6.022, 2.822], [0.0, 2.007, 2.822], [4.015, 6.022, 2.822], [4.015, 2.007, 2.822], [0.0, 0.0, 4.245], [0.0, 4.015, 4.245], [4.015, 0.0, 4.245], [4.015, 4.015, 4.245], [6.014, -0.019, 5.699], [6.032, 4.016, 5.668], [2.016, -0.021, 5.698], [1.998, 4.014, 5.667], [6.008, 2.016, 7.064], [2.015, 2.013, 7.063], [6.033, 5.992, 7.11], [1.988, 5.99, 7.109], [4.011, 2.352, 8.436], [8.026, 1.966, 8.482], [8.025, 5.997, 8.55], [4.011, 5.884, 8.58], [4.015, 0.095, 9.346], [0.002, 3.956, 9.874], [8.03, 8.018, 9.916], [4.017, 2.071, 11.005], [4.014, 5.645, 11.059], [5.929, 0.107, 11.324], [2.1, 0.112, 11.325], [6.012, 3.81, 11.362], [2.016, 3.812, 11.364], [8.03, 7.996, 13.033], [6.0, 5.976, 13.07], [2.032, 5.978, 13.07], [8.03, 3.953, 13.076], [4.017, 7.95, 13.195], [5.992, 1.94, 13.214], [2.041, 1.942, 13.214], [4.018, 3.942, 13.233], [8.031, 5.973, 15.07], [8.031, 1.945, 15.108], [4.016, 5.961, 15.139], [6.05, 7.946, 15.14], [1.982, 7.947, 15.14], [1.979, 3.98, 15.149], [6.053, 3.979, 15.149], [4.016, 1.937, 15.184], [4.017, 3.96, 17.153], [2.0, 1.943, 17.152], [4.017, 7.959, 17.158], [2.002, 5.963, 17.163], [8.032, 3.959, 17.159], [6.034, 1.943, 17.152], [8.032, 7.963, 17.161], [6.032, 5.963, 17.163], [6.023, 3.952, 19.173], [4.016, 1.947, 19.171], [6.023, 7.97, 19.174], [4.016, 5.96, 19.175], [2.01, 3.952, 19.173], [8.031, 1.947, 19.174], [2.009, 7.97, 19.174], [8.031, 5.961, 19.178], [4.017, 3.952, 21.194], [2.01, 1.945, 21.19], [4.017, 7.967, 21.194], [2.01, 5.96, 21.19], [8.032, 3.952, 21.195], [6.024, 1.945, 21.19], [8.032, 7.967, 21.195], [6.024, 5.96, 21.19]]}, "structure_relaxed_in_r2scan": {"lattice_angstrom": [[8.029, 0.0, 0.0], [0.0, 8.029, 0.0], [4.015, 3.946, 38.292]], "species": ["Al", "Al", "Al", "Al", "Al", "Al", "Al", "Al", "Ti", "Ti", "Ti", "Ti", "Ti", "Ti", "Ti", "Ti", "As", "As", "As", "As", "Al", "Al", "Al", "Al", "As", "As", "As", "As", "Ga", "Ga", "Ga", "Ga", "As", "As", "As", "As", "Al", "Al", "Al", "Al", "As", "As", "As", "As", "Ga", "Ga", "Ga", "Ga", "As", "As", "As", "As", "Al", "Al", "Al", "Al", "As", "As", "As", "As", "Ga", "Ga", "Ga", "Ga", "As", "As", "As", "As", "Al", "Al", "Al", "Al", "As", "As", "As", "As", "Ga", "Ga", "Ga", "Ti", "Ga", "As", "As", "As", "As", "Ti", "Ti", "Ti", "Ti", "Ti", "Ti", "Ti", "Ti", "Al", "Al", "Al", "Al", "Al", "Al", "Al", "Al", "Ti", "Ti", "Ti", "Ti", "Ti", "Ti", "Ti", "Ti", "Al", "Al", "Al", "Al", "Al", "Al", "Al", "Al", "Ti", "Ti", "Ti", "Ti", "Ti", "Ti", "Ti", "Ti"], "cartesian_positions_angstrom": [[6.023, 8.032, -15.112], [2.008, 4.017, -15.112], [2.008, 8.032, -15.112], [6.023, 4.017, -15.112], [4.016, 2.01, -15.093], [0.001, 2.01, -15.09], [4.016, 6.024, -15.092], [0.001, 6.024, -15.092], [4.016, 8.033, -13.16], [0.001, 8.03, -13.161], [4.016, 4.016, -13.162], [8.03, 4.018, -13.16], [2.007, 2.009, -13.137], [6.024, 2.009, -13.137], [2.006, 6.024, -13.135], [6.026, 6.024, -13.135], [2.01, 4.016, -11.371], [6.022, 8.032, -11.37], [2.01, 8.032, -11.37], [6.021, 4.016, -11.371], [2.008, 2.01, -9.929], [6.023, 2.01, -9.929], [2.008, 6.024, -9.93], [6.023, 6.024, -9.93], [4.016, 2.009, -8.518], [4.016, 6.024, -8.519], [0.001, 2.009, -8.518], [0.001, 6.024, -8.519], [4.016, 8.03, -7.099], [0.001, 8.031, -7.098], [4.016, 4.016, -7.098], [8.03, 4.016, -7.098], [6.023, 0.0, -5.673], [6.023, 4.015, -5.673], [2.008, 0.0, -5.673], [2.008, 4.015, -5.673], [6.022, 6.022, -4.256], [6.022, 2.007, -4.256], [2.007, 6.022, -4.256], [2.007, 2.007, -4.256], [0.0, 6.022, -2.844], [0.0, 2.007, -2.844], [4.015, 6.022, -2.844], [4.015, 2.007, -2.844], [0.0, 0.0, -1.422], [0.0, 4.015, -1.422], [4.015, 0.0, -1.422], [4.015, 4.015, -1.422], [6.022, 0.0, 0.0], [6.022, 4.015, 0.0], [2.007, 0.0, 0.0], [2.007, 4.015, 0.0], [6.022, 6.022, 1.411], [6.022, 2.007, 1.411], [2.007, 6.022, 1.411], [2.007, 2.007, 1.411], [0.0, 6.022, 2.822], [0.0, 2.007, 2.822], [4.015, 6.022, 2.822], [4.015, 2.007, 2.822], [0.0, 0.0, 4.245], [0.0, 4.015, 4.245], [4.015, 0.0, 4.245], [4.015, 4.015, 4.245], [6.018, -0.022, 5.682], [6.031, 4.02, 5.655], [2.011, -0.022, 5.682], [1.998, 4.02, 5.655], [6.003, 2.012, 7.067], [2.024, 2.011, 7.066], [6.03, 5.997, 7.122], [1.998, 5.997, 7.122], [4.013, 2.395, 8.408], [8.028, 1.985, 8.474], [8.028, 6.009, 8.541], [4.014, 5.92, 8.588], [4.014, 0.153, 9.34], [0.0, 3.973, 9.911], [8.029, 8.038, 9.934], [4.014, 2.104, 11.062], [4.015, 5.644, 11.103], [5.93, 0.09, 11.313], [2.099, 0.09, 11.313], [6.008, 3.794, 11.359], [2.022, 3.794, 11.359], [8.03, 7.988, 13.006], [6.002, 5.973, 13.065], [2.027, 5.973, 13.066], [8.03, 3.961, 13.061], [4.015, 7.898, 13.216], [5.98, 1.922, 13.215], [2.051, 1.922, 13.215], [4.015, 3.966, 13.239], [8.03, 5.966, 15.084], [8.03, 1.938, 15.096], [4.015, 5.948, 15.161], [6.059, 7.937, 15.143], [1.972, 7.938, 15.143], [1.974, 3.972, 15.154], [6.056, 3.972, 15.154], [4.015, 1.928, 15.17], [4.015, 3.954, 17.142], [1.997, 1.936, 17.134], [4.015, 7.95, 17.146], [1.994, 5.958, 17.156], [8.03, 3.954, 17.167], [6.033, 1.935, 17.134], [8.03, 7.96, 17.178], [6.037, 5.958, 17.156], [6.018, 3.944, 19.169], [4.015, 1.94, 19.162], [6.017, 7.967, 19.172], [4.015, 5.955, 19.169], [2.012, 3.944, 19.169], [8.03, 1.943, 19.172], [2.014, 7.967, 19.172], [8.03, 5.955, 19.178], [4.015, 3.946, 21.198], [2.013, 1.941, 21.194], [4.015, 7.963, 21.2], [2.01, 5.956, 21.191], [8.03, 3.946, 21.188], [6.018, 1.941, 21.194], [8.03, 7.966, 21.189], [6.021, 5.956, 21.191]]}}, {"contact_face": "(100)", "contact_strains_percent": [1.0, -1.2], "area_angstrom2": 64.5, "formula": "Al43As37Ga16Ti30", "electron_barrier_eV": 0.42, "hole_barrier_eV": 1.32, "interface_energy_J_per_m2": 0.45, "rough_electron_barriers_at_the_semiconductors_upper_and_lower_faces_from_the_field_in_its_middle_eV": [0.27, 0.57], "k_mesh": [4, 4, 1], "largest_force_eV_per_angstrom": 0.081, "relaxation_settled": true, "thickest_mixed_layer_angstrom": 0.5, "contact_atoms": 57, "contact_atoms_over_3.6_angstrom_from_the_semiconductors": 35, "structure_from_the_learned_potential": {"lattice_angstrom": [[8.029, 0.0, 0.0], [0.0, 8.029, 0.0], [4.012, -0.016, 38.583]], "species": ["Al", "Al", "Ti", "Ti", "Al", "Al", "Ti", "Ti", "As", "Al", "Al", "Al", "Ti", "Ti", "Ti", "Ti", "As", "As", "As", "As", "Al", "Al", "Al", "Al", "As", "As", "As", "As", "Ga", "Ga", "Ga", "Ga", "As", "As", "As", "As", "Al", "Al", "Al", "Al", "As", "As", "As", "As", "Ga", "Ga", "Ga", "Ga", "As", "As", "As", "As", "Al", "Al", "Al", "Al", "As", "As", "As", "As", "Ga", "Ga", "Ga", "Ga", "As", "As", "As", "As", "Al", "Al", "Al", "Al", "As", "As", "As", "As", "Ga", "Ga", "Ga", "Ga", "Ti", "Ti", "As", "As", "As", "As", "Ti", "Ti", "Ti", "Ti", "Al", "Al", "Al", "Al", "Ti", "Ti", "Ti", "Ti", "Al", "Al", "Al", "Al", "Al", "Al", "Al", "Al", "Ti", "Ti", "Ti", "Ti", "Al", "Al", "Al", "Al", "Ti", "Ti", "Ti", "Ti", "Al", "Al", "Al", "Al", "Ti", "Ti", "Ti", "Ti"], "cartesian_positions_angstrom": [[1.978, 4.02, -15.27], [6.071, 4.02, -15.27], [4.026, 1.943, -15.16], [4.024, 6.096, -15.162], [6.046, 8.033, -15.125], [2.002, 8.033, -15.125], [0.011, 1.979, -15.094], [0.01, 6.062, -15.095], [4.025, 4.021, -13.548], [0.007, 4.02, -13.319], [4.023, 8.033, -13.188], [0.007, 8.034, -13.144], [2.131, 2.201, -13.091], [2.132, 5.836, -13.093], [5.916, 5.838, -13.091], [5.918, 2.2, -13.091], [6.035, 8.036, -11.484], [2.015, 8.036, -11.484], [1.562, 4.021, -11.234], [6.488, 4.02, -11.234], [6.047, 6.07, -9.92], [6.044, 1.971, -9.919], [1.99, 6.071, -9.917], [1.986, 1.971, -9.917], [4.02, 6.025, -8.562], [4.016, 2.013, -8.562], [0.004, 6.086, -8.504], [0.001, 1.954, -8.503], [0.002, 4.02, -7.126], [4.017, 8.034, -7.106], [4.016, 4.019, -7.098], [0.001, 8.035, -7.028], [6.007, 0.0, -5.67], [6.031, 4.015, -5.697], [2.026, 0.0, -5.67], [2.003, 4.015, -5.697], [6.022, 6.022, -4.256], [6.022, 2.007, -4.256], [2.007, 6.022, -4.256], [2.007, 2.007, -4.256], [0.0, 6.022, -2.844], [0.0, 2.007, -2.844], [4.015, 6.022, -2.844], [4.015, 2.007, -2.844], [0.0, 0.0, -1.422], [0.0, 4.015, -1.422], [4.015, 0.0, -1.422], [4.015, 4.015, -1.422], [6.022, 0.0, 0.0], [6.022, 4.015, 0.0], [2.007, 0.0, 0.0], [2.007, 4.015, 0.0], [6.022, 6.022, 1.411], [6.022, 2.007, 1.411], [2.007, 6.022, 1.411], [2.007, 2.007, 1.411], [0.0, 6.022, 2.822], [0.0, 2.007, 2.822], [4.015, 6.022, 2.822], [4.015, 2.007, 2.822], [0.0, 0.0, 4.245], [0.0, 4.015, 4.245], [4.015, 0.0, 4.245], [4.015, 4.015, 4.245], [6.022, -0.014, 5.691], [6.022, 4.021, 5.691], [2.008, -0.014, 5.691], [2.008, 4.021, 5.691], [2.003, 2.004, 7.058], [6.018, 2.004, 7.059], [2.003, 6.018, 7.11], [6.018, 6.018, 7.11], [8.025, 1.996, 8.505], [4.01, 1.996, 8.505], [8.025, 6.011, 8.531], [4.011, 6.011, 8.531], [8.029, 3.927, 9.925], [0.002, 0.067, 9.928], [4.017, 0.067, 9.928], [4.014, 3.927, 9.926], [4.013, 6.013, 11.476], [8.027, 6.013, 11.477], [2.006, 4.017, 11.588], [6.021, 4.017, 11.588], [2.006, 8.006, 11.595], [6.021, 8.006, 11.595], [2.009, 1.996, 13.378], [6.024, 1.996, 13.378], [6.022, 6.008, 13.438], [2.008, 6.008, 13.438], [4.016, 3.999, 13.571], [0.002, 3.999, 13.571], [0.002, 8.018, 13.572], [4.017, 8.018, 13.572], [0.004, 1.994, 15.406], [4.019, 1.995, 15.406], [0.003, 6.01, 15.456], [4.018, 6.009, 15.456], [2.01, 8.025, 15.463], [6.024, 8.025, 15.463], [6.024, 3.993, 15.462], [2.009, 3.993, 15.462], [0.004, 3.996, 17.429], [0.004, 8.022, 17.428], [4.019, 3.996, 17.432], [4.019, 8.022, 17.427], [6.026, 6.008, 17.45], [6.026, 1.997, 17.44], [2.014, 6.008, 17.45], [2.013, 1.996, 17.44], [6.025, 4.0, 19.431], [6.025, 8.019, 19.426], [2.015, 4.0, 19.43], [2.015, 8.019, 19.426], [4.021, 6.016, 19.424], [4.021, 1.99, 19.428], [0.006, 6.014, 19.422], [0.006, 1.992, 19.426], [4.021, 4.003, 21.422], [4.02, 8.018, 21.445], [0.006, 4.003, 21.404], [0.006, 8.018, 21.41], [2.015, 6.018, 21.408], [2.015, 1.989, 21.414], [6.029, 6.018, 21.409], [6.029, 1.989, 21.414]]}, "structure_relaxed_in_r2scan": {"lattice_angstrom": [[8.029, 0.0, 0.0], [0.0, 8.029, 0.0], [4.015, -0.016, 38.565]], "species": ["Al", "Al", "Ti", "Ti", "Al", "Al", "Ti", "Ti", "As", "Al", "Al", "Al", "Ti", "Ti", "Ti", "Ti", "As", "As", "As", "As", "Al", "Al", "Al", "Al", "As", "As", "As", "As", "Ga", "Ga", "Ga", "Ga", "As", "As", "As", "As", "Al", "Al", "Al", "Al", "As", "As", "As", "As", "Ga", "Ga", "Ga", "Ga", "As", "As", "As", "As", "Al", "Al", "Al", "Al", "As", "As", "As", "As", "Ga", "Ga", "Ga", "Ga", "As", "As", "As", "As", "Al", "Al", "Al", "Al", "As", "As", "As", "As", "Ga", "Ga", "Ga", "Ga", "Ti", "Ti", "As", "As", "As", "As", "Ti", "Ti", "Ti", "Ti", "Al", "Al", "Al", "Al", "Ti", "Ti", "Ti", "Ti", "Al", "Al", "Al", "Al", "Al", "Al", "Al", "Al", "Ti", "Ti", "Ti", "Ti", "Al", "Al", "Al", "Al", "Ti", "Ti", "Ti", "Ti", "Al", "Al", "Al", "Al", "Ti", "Ti", "Ti", "Ti"], "cartesian_positions_angstrom": [[1.978, 4.019, -15.257], [6.063, 4.019, -15.257], [4.021, 1.917, -15.187], [4.021, 6.117, -15.189], [6.059, 8.031, -15.1], [1.982, 8.031, -15.1], [0.005, 2.006, -15.079], [0.005, 6.028, -15.081], [4.02, 4.017, -13.595], [0.006, 4.018, -13.152], [4.02, 8.032, -13.195], [0.005, 8.028, -13.14], [2.155, 2.239, -13.094], [2.161, 5.79, -13.088], [5.88, 5.79, -13.086], [5.884, 2.241, -13.092], [6.028, 8.03, -11.487], [2.012, 8.029, -11.486], [1.757, 4.017, -11.187], [6.289, 4.018, -11.185], [6.027, 6.072, -9.935], [6.029, 1.961, -9.938], [1.999, 6.072, -9.933], [2.001, 1.961, -9.937], [4.013, 6.036, -8.532], [4.014, 1.996, -8.534], [-0.002, 6.085, -8.507], [-0.001, 1.947, -8.509], [0.0, 4.015, -7.153], [4.016, 8.031, -7.092], [4.015, 4.016, -7.111], [0.001, 8.031, -7.044], [6.011, 0.001, -5.652], [6.031, 4.015, -5.689], [2.019, 0.001, -5.652], [1.998, 4.015, -5.69], [6.022, 6.022, -4.256], [6.022, 2.007, -4.256], [2.007, 6.022, -4.256], [2.007, 2.007, -4.256], [0.0, 6.022, -2.844], [0.0, 2.007, -2.844], [4.015, 6.022, -2.844], [4.015, 2.007, -2.844], [0.0, 0.0, -1.422], [0.0, 4.015, -1.422], [4.015, 0.0, -1.422], [4.015, 4.015, -1.422], [6.022, 0.0, 0.0], [6.022, 4.015, 0.0], [2.007, 0.0, 0.0], [2.007, 4.015, 0.0], [6.022, 6.022, 1.411], [6.022, 2.007, 1.411], [2.007, 6.022, 1.411], [2.007, 2.007, 1.411], [0.0, 6.022, 2.822], [0.0, 2.007, 2.822], [4.015, 6.022, 2.822], [4.015, 2.007, 2.822], [0.0, 0.0, 4.245], [0.0, 4.015, 4.245], [4.015, 0.0, 4.245], [4.015, 4.015, 4.245], [6.022, -0.021, 5.673], [6.022, 4.028, 5.674], [2.007, -0.021, 5.673], [2.007, 4.028, 5.674], [2.006, 2.002, 7.054], [6.021, 2.002, 7.054], [2.006, 6.018, 7.131], [6.022, 6.018, 7.131], [8.029, 1.998, 8.485], [4.014, 1.999, 8.485], [8.029, 6.014, 8.524], [4.014, 6.014, 8.524], [8.032, 3.916, 9.936], [0.003, 0.08, 9.939], [4.017, 0.079, 9.936], [4.017, 3.917, 9.936], [4.017, 6.011, 11.464], [8.032, 6.01, 11.463], [2.01, 4.008, 11.618], [6.024, 4.008, 11.618], [2.013, 8.014, 11.616], [6.022, 8.014, 11.616], [2.011, 1.995, 13.382], [6.026, 1.995, 13.382], [6.026, 6.011, 13.422], [2.011, 6.011, 13.423], [4.018, 3.993, 13.57], [0.004, 3.994, 13.569], [0.004, 8.027, 13.575], [4.019, 8.026, 13.573], [0.005, 1.998, 15.431], [4.019, 1.998, 15.43], [0.004, 6.008, 15.457], [4.019, 6.008, 15.455], [2.011, 8.022, 15.46], [6.027, 8.022, 15.46], [6.026, 3.999, 15.462], [2.011, 3.999, 15.462], [0.005, 4.003, 17.437], [0.005, 8.017, 17.434], [4.02, 4.003, 17.44], [4.02, 8.017, 17.43], [6.023, 6.006, 17.446], [6.024, 1.999, 17.432], [2.016, 6.006, 17.446], [2.015, 1.999, 17.432], [6.027, 3.999, 19.427], [6.024, 8.02, 19.417], [2.013, 3.999, 19.427], [2.016, 8.02, 19.417], [4.02, 6.021, 19.422], [4.02, 1.983, 19.415], [0.005, 6.019, 19.422], [0.006, 1.986, 19.415], [4.02, 4.001, 21.404], [4.021, 8.017, 21.452], [0.006, 4.001, 21.387], [0.006, 8.017, 21.384], [2.016, 6.028, 21.402], [2.015, 1.976, 21.408], [6.025, 6.028, 21.403], [6.026, 1.976, 21.409]]}}, {"contact_face": "(001)", "contact_strains_percent": [1.0, 1.0], "area_angstrom2": 80.6, "formula": "Al50As46Ga21Ti42", "electron_barrier_eV": 0.7, "hole_barrier_eV": 1.04, "interface_energy_J_per_m2": 0.41, "rough_electron_barriers_at_the_semiconductors_upper_and_lower_faces_from_the_field_in_its_middle_eV": [0.81, 0.6], "k_mesh": [4, 4, 1], "largest_force_eV_per_angstrom": 0.068, "relaxation_settled": true, "thickest_mixed_layer_angstrom": 2.8, "contact_atoms": 72, "contact_atoms_over_3.6_angstrom_from_the_semiconductors": 46, "structure_from_the_learned_potential": {"lattice_angstrom": [[4.015, 8.029, 0.0], [-8.029, 4.015, 0.0], [-2.981, -1.249, 38.38]], "species": ["Al", "Al", "Al", "Al", "Al", "Al", "Al", "Al", "Al", "Al", "Ti", "Ti", "Ti", "Ti", "Ti", "Ti", "Ti", "Ti", "Ti", "Ti", "As", "As", "As", "As", "As", "As", "Al", "Ti", "Al", "Al", "Al", "Al", "As", "As", "As", "As", "As", "Ga", "Ga", "Ga", "Ga", "Ga", "As", "As", "As", "As", "As", "Al", "Al", "Al", "Al", "Al", "As", "As", "As", "As", "As", "Ga", "Ga", "Ga", "Ga", "Ga", "As", "As", "As", "As", "As", "Al", "Al", "Al", "Al", "Al", "As", "As", "As", "As", "As", "Ga", "Ga", "Ga", "Ga", "Ga", "As", "As", "As", "As", "As", "Al", "Al", "Al", "Al", "Al", "As", "As", "As", "As", "As", "Ga", "Ga", "Ti", "Ti", "Ga", "Ga", "As", "As", "As", "As", "As", "Ga", "Ti", "Ti", "Ti", "Ti", "Ti", "Ti", "Ti", "Ti", "Ti", "Ga", "Al", "Al", "Al", "Al", "Al", "Al", "Al", "Al", "Al", "Al", "Ti", "Ti", "Ti", "Ti", "Ti", "Ti", "Ti", "Ti", "Ti", "Ti", "Al", "Al", "Al", "Al", "Al", "Al", "Al", "Al", "Al", "Al", "Ti", "Ti", "Ti", "Ti", "Ti", "Ti", "Ti", "Ti", "Ti", "Ti"], "cartesian_positions_angstrom": [[-0.333, 9.718, -15.392], [-3.176, 10.145, -15.338], [-3.958, 4.55, -15.31], [-3.583, 7.295, -15.313], [-0.743, 6.85, -15.304], [-6.768, 4.976, -15.269], [2.082, 6.491, -15.255], [-1.486, 1.309, -15.254], [-1.111, 4.078, -15.262], [1.658, 3.703, -15.229], [-1.93, 8.507, -13.473], [-5.546, 3.292, -13.443], [0.833, 8.137, -13.407], [-2.85, 2.878, -13.38], [-2.356, 5.658, -13.281], [3.714, 7.692, -13.233], [-4.671, 8.937, -13.254], [0.439, 5.331, -13.214], [-5.091, 6.148, -13.161], [0.08, 2.554, -13.081], [-0.484, 9.622, -11.741], [-3.187, 7.358, -11.561], [-6.574, 4.612, -11.499], [1.716, 4.004, -11.441], [-1.664, 3.897, -11.338], [2.082, 7.802, -11.253], [-3.107, 10.078, -11.186], [-4.23, 3.762, -10.651], [-2.044, 5.936, -9.948], [-1.971, 1.842, -9.853], [1.93, 5.891, -9.819], [-6.103, 6.24, -9.756], [-3.914, 9.977, -8.726], [-4.085, 2.146, -8.569], [-4.03, 5.851, -8.493], [-0.087, 6.044, -8.492], [-0.041, 2.033, -8.395], [-3.953, 8.039, -7.199], [-3.996, 11.964, -7.158], [-0.018, 8.112, -7.156], [-0.024, 4.053, -7.016], [-4.002, 3.939, -6.95], [-6.06, 3.994, -5.654], [2.064, 4.026, -5.719], [2.009, 8.024, -5.73], [-1.993, 4.025, -5.597], [-2.0, 8.035, -5.704], [-2.007, 10.037, -4.256], [-6.022, 6.022, -4.256], [2.007, 6.022, -4.256], [-2.007, 2.007, -4.256], [-2.007, 6.022, -4.256], [0.0, 10.037, -2.844], [-4.015, 6.022, -2.844], [-4.015, 10.037, -2.844], [0.0, 2.007, -2.844], [0.0, 6.022, -2.844], [-4.015, 4.015, -1.422], [-4.015, 8.029, -1.422], [0.0, 0.0, -1.422], [0.0, 4.015, -1.422], [0.0, 8.029, -1.422], [-6.022, 4.015, 0.0], [2.007, 4.015, 0.0], [2.007, 8.029, 0.0], [-2.007, 4.015, 0.0], [-2.007, 8.029, 0.0], [-2.007, 10.037, 1.411], [-6.022, 6.022, 1.411], [2.007, 6.022, 1.411], [-2.007, 2.007, 1.411], [-2.007, 6.022, 1.411], [0.0, 10.037, 2.822], [-4.015, 6.022, 2.822], [-4.015, 10.037, 2.822], [0.0, 2.007, 2.822], [0.0, 6.022, 2.822], [-4.015, 4.015, 4.245], [-4.015, 8.029, 4.245], [0.0, 0.0, 4.245], [0.0, 4.015, 4.245], [0.0, 8.029, 4.245], [-5.99, 4.004, 5.659], [2.004, 3.958, 5.643], [1.976, 8.016, 5.746], [-2.019, 4.082, 5.663], [-2.003, 8.016, 5.692], [-1.996, 10.046, 7.061], [-5.936, 5.986, 7.073], [-1.98, 2.103, 7.064], [1.929, 5.902, 7.082], [-2.112, 6.042, 7.163], [-4.042, 9.769, 8.364], [0.078, 2.112, 8.403], [-3.976, 2.283, 8.489], [-0.134, 5.805, 8.573], [-4.07, 6.352, 8.756], [0.275, 8.068, 9.303], [3.804, 7.906, 9.342], [-3.757, 8.299, 10.473], [-6.471, 6.104, 10.548], [-4.038, 3.042, 10.907], [-0.898, 5.276, 10.992], [2.031, 7.779, 11.089], [-6.59, 3.55, 11.135], [1.871, 4.543, 11.166], [-1.126, 2.592, 11.229], [-1.213, 8.249, 11.179], [-3.704, 5.679, 11.201], [0.957, 9.321, 12.888], [0.824, 6.396, 12.921], [-0.176, 0.735, 12.93], [-2.474, 4.031, 12.964], [-1.919, 9.828, 12.975], [-2.074, 6.81, 13.017], [0.36, 3.596, 13.066], [-4.864, 7.32, 13.052], [-5.293, 4.555, 13.058], [-4.527, 10.024, 13.122], [-0.513, 8.087, 14.972], [-4.138, 2.851, 14.988], [2.245, 7.703, 14.997], [-1.338, 2.413, 15.0], [-0.87, 5.25, 15.002], [-6.538, 6.056, 15.023], [-3.681, 5.669, 15.023], [-2.936, 11.33, 15.04], [-3.279, 8.467, 15.045], [1.903, 4.859, 15.055], [-1.733, 9.691, 17.022], [-2.081, 6.857, 17.027], [-2.514, 4.054, 17.027], [1.064, 9.289, 17.04], [-4.527, 10.085, 17.076], [-4.902, 7.291, 17.031], [-5.314, 4.478, 17.026], [0.717, 6.47, 17.025], [0.288, 3.643, 17.027], [-0.133, 0.828, 17.026], [-4.129, 2.86, 19.045], [-0.514, 8.073, 19.05], [-0.904, 5.262, 19.048], [-1.314, 2.458, 19.04], [-2.914, 11.292, 19.054], [-3.309, 8.47, 19.062], [-3.711, 5.667, 19.05], [2.293, 7.678, 19.052], [1.898, 4.858, 19.058], [-6.529, 6.07, 19.043], [-1.69, 9.678, 21.075], [-2.096, 6.847, 21.079], [-2.512, 4.043, 21.071], [1.102, 9.284, 21.052], [-4.529, 10.104, 21.072], [-4.931, 7.256, 21.072], [-5.326, 4.45, 21.061], [0.694, 6.482, 21.072], [0.278, 3.662, 21.064], [-0.121, 0.867, 21.054]]}, "structure_relaxed_in_r2scan": {"lattice_angstrom": [[4.015, 8.029, 0.0], [-8.029, 4.015, 0.0], [-2.962, -1.195, 38.343]], "species": ["Al", "Al", "Al", "Al", "Al", "Al", "Al", "Al", "Al", "Al", "Ti", "Ti", "Ti", "Ti", "Ti", "Ti", "Ti", "Ti", "Ti", "Ti", "As", "As", "As", "As", "As", "As", "Al", "Ti", "Al", "Al", "Al", "Al", "As", "As", "As", "As", "As", "Ga", "Ga", "Ga", "Ga", "Ga", "As", "As", "As", "As", "As", "Al", "Al", "Al", "Al", "Al", "As", "As", "As", "As", "As", "Ga", "Ga", "Ga", "Ga", "Ga", "As", "As", "As", "As", "As", "Al", "Al", "Al", "Al", "Al", "As", "As", "As", "As", "As", "Ga", "Ga", "Ga", "Ga", "Ga", "As", "As", "As", "As", "As", "Al", "Al", "Al", "Al", "Al", "As", "As", "As", "As", "As", "Ga", "Ga", "Ti", "Ti", "Ga", "Ga", "As", "As", "As", "As", "As", "Ga", "Ti", "Ti", "Ti", "Ti", "Ti", "Ti", "Ti", "Ti", "Ti", "Ga", "Al", "Al", "Al", "Al", "Al", "Al", "Al", "Al", "Al", "Al", "Ti", "Ti", "Ti", "Ti", "Ti", "Ti", "Ti", "Ti", "Ti", "Ti", "Al", "Al", "Al", "Al", "Al", "Al", "Al", "Al", "Al", "Al", "Ti", "Ti", "Ti", "Ti", "Ti", "Ti", "Ti", "Ti", "Ti", "Ti"], "cartesian_positions_angstrom": [[-0.347, 9.665, -15.364], [-3.173, 10.098, -15.319], [-3.971, 4.486, -15.312], [-3.586, 7.24, -15.313], [-0.747, 6.798, -15.29], [-6.788, 4.912, -15.271], [2.072, 6.429, -15.244], [-1.512, 1.265, -15.236], [-1.123, 4.021, -15.257], [1.65, 3.632, -15.236], [-1.933, 8.452, -13.46], [-5.556, 3.257, -13.435], [0.824, 8.06, -13.38], [-2.865, 2.831, -13.362], [-2.378, 5.603, -13.314], [3.689, 7.65, -13.244], [-4.665, 8.878, -13.297], [0.434, 5.232, -13.228], [-5.1, 6.073, -13.219], [0.092, 2.489, -13.111], [-0.521, 9.586, -11.705], [-3.198, 7.271, -11.563], [-6.578, 4.605, -11.51], [1.762, 4.042, -11.397], [-1.619, 3.923, -11.364], [2.106, 7.921, -11.204], [-3.104, 10.041, -11.206], [-4.217, 3.78, -10.727], [-2.043, 5.917, -9.935], [-1.96, 1.923, -9.829], [1.908, 5.962, -9.844], [-6.103, 6.219, -9.778], [-3.934, 9.983, -8.735], [-4.096, 2.186, -8.565], [-4.04, 5.866, -8.473], [-0.092, 6.059, -8.474], [-0.021, 2.053, -8.367], [-3.964, 8.052, -7.201], [-3.994, 11.963, -7.16], [-0.018, 8.132, -7.16], [-0.021, 4.07, -7.002], [-4.01, 3.954, -6.944], [-6.065, 3.998, -5.64], [2.061, 4.028, -5.703], [2.005, 8.027, -5.724], [-1.996, 4.029, -5.59], [-2.006, 8.042, -5.702], [-2.007, 10.037, -4.256], [-6.022, 6.022, -4.256], [2.007, 6.022, -4.256], [-2.007, 2.007, -4.256], [-2.007, 6.022, -4.256], [0.0, 10.037, -2.844], [-4.015, 6.022, -2.844], [-4.015, 10.037, -2.844], [0.0, 2.007, -2.844], [0.0, 6.022, -2.844], [-4.015, 4.015, -1.422], [-4.015, 8.029, -1.422], [0.0, 0.0, -1.422], [0.0, 4.015, -1.422], [0.0, 8.029, -1.422], [-6.022, 4.015, 0.0], [2.007, 4.015, 0.0], [2.007, 8.029, 0.0], [-2.007, 4.015, 0.0], [-2.007, 8.029, 0.0], [-2.007, 10.037, 1.411], [-6.022, 6.022, 1.411], [2.007, 6.022, 1.411], [-2.007, 2.007, 1.411], [-2.007, 6.022, 1.411], [0.0, 10.037, 2.822], [-4.015, 6.022, 2.822], [-4.015, 10.037, 2.822], [0.0, 2.007, 2.822], [0.0, 6.022, 2.822], [-4.015, 4.015, 4.245], [-4.015, 8.029, 4.245], [0.0, 0.0, 4.245], [0.0, 4.015, 4.245], [0.0, 8.029, 4.245], [-5.997, 4.005, 5.642], [2.005, 3.96, 5.634], [1.978, 8.025, 5.722], [-2.018, 4.077, 5.654], [-2.001, 8.016, 5.678], [-1.982, 10.05, 7.059], [-5.956, 5.98, 7.078], [-1.984, 2.096, 7.069], [1.924, 5.918, 7.07], [-2.1, 6.046, 7.164], [-4.043, 9.813, 8.336], [0.067, 2.086, 8.39], [-3.978, 2.306, 8.493], [-0.114, 5.815, 8.553], [-4.066, 6.3, 8.709], [0.207, 8.082, 9.314], [3.766, 7.907, 9.408], [-3.865, 8.272, 10.401], [-6.606, 6.119, 10.615], [-4.08, 3.042, 10.928], [-0.873, 5.331, 11.001], [1.943, 7.756, 11.094], [-6.614, 3.594, 11.172], [1.83, 4.533, 11.166], [-1.114, 2.554, 11.273], [-1.431, 8.294, 11.05], [-3.738, 5.679, 11.151], [0.981, 9.333, 12.92], [0.892, 6.377, 12.969], [-0.187, 0.695, 12.996], [-2.455, 4.031, 12.918], [-1.899, 9.83, 12.959], [-2.031, 6.826, 12.973], [0.363, 3.578, 13.095], [-4.872, 7.349, 13.057], [-5.28, 4.567, 13.063], [-4.497, 10.012, 13.17], [-0.498, 8.089, 14.963], [-4.121, 2.859, 14.984], [2.265, 7.704, 15.038], [-1.336, 2.416, 15.008], [-0.872, 5.244, 14.995], [-6.525, 6.042, 15.021], [-3.666, 5.668, 15.015], [-2.909, 11.317, 15.061], [-3.26, 8.459, 15.053], [1.91, 4.852, 15.079], [-1.72, 9.686, 17.016], [-2.068, 6.851, 17.008], [-2.502, 4.057, 17.026], [1.066, 9.293, 17.034], [-4.515, 10.076, 17.11], [-4.89, 7.28, 17.017], [-5.296, 4.477, 17.01], [0.72, 6.47, 17.0], [0.291, 3.638, 17.016], [-0.116, 0.824, 17.019], [-4.117, 2.861, 19.042], [-0.508, 8.066, 19.044], [-0.896, 5.262, 19.041], [-1.303, 2.453, 19.036], [-2.894, 11.292, 19.046], [-3.296, 8.458, 19.056], [-3.699, 5.66, 19.045], [2.293, 7.682, 19.041], [1.896, 4.846, 19.046], [-6.514, 6.067, 19.038], [-1.686, 9.678, 21.073], [-2.087, 6.843, 21.084], [-2.496, 4.044, 21.068], [1.102, 9.28, 21.033], [-4.529, 10.102, 21.039], [-4.913, 7.251, 21.062], [-5.309, 4.448, 21.059], [0.692, 6.48, 21.077], [0.294, 3.662, 21.064], [-0.111, 0.86, 21.044]]}}], "notes_on_the_results": {"notes": ["in 1 of its 3 cells the two crystals have mixed, so the interface isn't abrupt: the barrier there is that of the mixed layer found, and not of the contact's own crystal and face, and the interface energy includes the heat of that reaction, as far as this thin cell and short search let it go", "the search could add or remove atoms at the chemical potentials given, as if from a reservoir, and the interface energy includes what that gained; had the two crystals been their only source, with pure elements left over or the alloy's proportions shifted, the same cells would give 0.76 J/m², or less if those elements reacted in turn", "along (001) this ordered alloy is a stack of pure planes, and the search tried only three of each face's four endings, so which parent compound's layer meets the contact, and a surplus of up to a plane, may come from that limit or from only a slight preference"]}, "run_times": ["structure search with the learned potential PET-MAD, 6 runs (91 to 159 atoms): 391 to 773 s each on 16 vCPUs (AMD EPYC, Intel Xeon).", "r²SCAN relaxation in our DFT code, 3 runs (125 to 159 atoms): 117 to 261 s each on 16 vCPUs (AMD EPYC).", "r²SCAN single point in our DFT code (125 atoms): 321 s on 16 vCPUs (AMD EPYC).", "r²SCAN single point in our DFT code (126 atoms): 173 s on 16 vCPUs (AMD EPYC).", "r²SCAN single point in our DFT code (159 atoms): 211 s on 60 vCPUs (Intel Xeon)."]}